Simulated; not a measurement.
{"formula": "CdMnCl6", "space_group": "R-3m", "property": "magnetic ground state among collinear orders", "method": {"name": "r²SCAN+U+rVV10 (U = 1.7 eV on Mn)", "program": "dft", "known_error": "On oxides and halides with a U in our tests, it told rightly whether a magnet has a net moment or is an antiferromagnet in 158 of 184, missed measured ordered moments by 0.3 μB on average, and gave an order to 10 of 11 that really have none. Its competing phases and elements may have used any of our builds. Put on one zero, their energies agreed within 0.13 meV per atom in nine of ten, but about one magnetic run in fifty ended in another state."}, "notes": ["The moments are spins alone, and a site's is that within a sphere whose radius is about 0.4 of its atom's shortest bond.", "In our tests on five chlorides and bromides, the gap in r²SCAN with a U was up to 1.5 eV too narrow."], "caution": "Some of these results are doubtful; see the notes after them.", "values": {"magnetic_order": "antiferromagnetic", "kind_of_order_is_decided_in_this_method": true, "net_moment_μB_per_formula_unit": 0.0, "site_moments_μB": {"Mn": [3.19, -3.19], "Cl": [0.06, -0.06]}, "list_of_orders": [{"order": "the ground state's order (spins opposed in all of the Mn–Mn pairs at 6.39 Å and 1/3 at 7.40 Å)", "energy_meV_per_magnetic_atom": -0.7}, {"order": "parallel spins", "energy_meV_per_magnetic_atom": 0}, {"order": "spins opposed in all of the Mn–Mn pairs at 6.39 Å and all at 7.40 Å", "energy_meV_per_magnetic_atom": 0.4}, {"order": "spins opposed in none of the Mn–Mn pairs at 6.39 Å and 2/3 at 7.40 Å", "energy_meV_per_magnetic_atom": 1.1}]}, "structure": {"cell": {"a": 12.267, "c": 6.386}, "sites": [["Cd", "3a", 0, 0, 0], ["Mn", "3b", 0, 0, 0.5], ["Cl", "18h", 0.0878, 0.9122, 0.2889]], "relaxed_in": "r²SCAN+U+rVV10 (U = 1.7 eV on Mn)", "starting_structure": "a calculated one from the Alexandria database"}, "ground_state": {"method": "r²SCAN+U+rVV10", "program": "dft", "energy_above_hull_meV_per_atom": 130}, "notes_on_the_results": {"notes": ["By their coarse meshes of k-points, the list's energies can be several meV off.", "Another structure of this formula, one built by analogy with a form of FeHfCl₆, in space group P-31c, lies 94 meV per atom below the crystal.", "Spins are opposed in all of the Mn–Mn pairs at 6.39 Å and in 1/3 at 7.40 Å. The spins form alternating (101) layers, 5.5 Å apart. With its spins parallel, the net moment is 3.00 μB per formula unit, which counts the spin outside the spheres too.", "This is the lowest state found from four collinear starts. The list's distances and energies, per Mn, are from rougher runs with fewer k-points, on the structure relaxed from parallel spins. With the full k-points, and relaxed only where that promised a gain, this state lies 0.7 meV per Mn below parallel spins. Relaxing this order promised next to no gain, so its structure is the one to which the parallel start relaxed."]}}